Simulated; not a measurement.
{"formula": "Ti", "space_group": "P6_3/mmc", "property": "dilute substitutional solute", "of": {"solute": "Cr"}, "method": {"name": "r²SCAN supercell, relaxed in a fixed cell and corrected for its strain", "program": "dft", "known_error": "In pure non-magnetic metals, plain r²SCAN missed 22 measured heats of solution by 0.13 eV on average and up to 0.5, 32 changes of volume by 0.6 Å³ and up to 3.8, with transition metals' the worst, and 18 bindings with a vacancy by 0.07 eV and up to 0.2, and all three heats at saturation were 0.3 to 0.7 eV too high."}, "notes": ["One atom of Cr took the place of one of Ti in a supercell of 48 atoms that repeats every 9.3 Å, and the atoms were relaxed in the fixed cell.", "No site between the atoms was calculated. Each relaxation kept its starting symmetry, so a lower form with less would have been missed. Zero-point motion and the entropy of vibrations are left out.", "The remaining notes are on the crystal's structure and ground state.", "A real form can lie above another if it is made at high pressure or temperature. DFT can also misrank two forms, as r²SCAN puts rutile above anatase, and hcp Co above bcc."], "caution": "The crystal's structure or ground state is in some doubt; see the notes after the results.", "values": {"replaces": "Ti", "heat_of_solution_from_its_element_eV": 0.6, "heat_of_solution_at_saturation_eV": 0.6, "change_of_volume_Å3_per_solute_atom": -2.0, "solute_moment_μB": 3.2}, "structure": {"cell": {"a": 2.936, "c": 4.638}, "sites": [["Ti", "2c", "1/3", "2/3", 0.25]], "relaxed_in": "r²SCAN", "starting_structure": "a measured one from the Crystallography Open Database"}, "ground_state": {"method": "r²SCAN", "program": "dft", "energy_above_hull_meV_per_atom": 22, "magnetic_order": "none"}, "notes_on_the_results": {"notes": ["Its heat of solution is 0.60 eV, counted from antiferromagnetic bcc Cr (space group Im-3m). None of the compounds of Cr that were calculated would form first, so the heat at saturation is the same. The higher that is, the less dissolves. r²SCAN puts the magnetic metal Cr too low in energy beside many of its compounds, so a heat that is counted from it may be some tenths of an eV too high, above all where the solute loses its moment.", "Relaxing moves the nearest atoms: 12 Ti by 0.02 Å inwards on average. By the cell's stress and the host's bulk modulus, each atom of Cr would shrink the crystal by 2.0 Å³, or 11% of a mean atom's volume. The Cr has a moment of 3.23 μB. A real solute's may fluctuate or be screened, which this calculation can't show, and its size and heat depend on it. The cell has a net moment of 2.71 μB, along the solute's. The host's largest moments, up to 0.34 μB, are on 1 Ti at 4.6 Å from the solute's site.", "The remaining notes are on the crystal's structure and ground state.", "The crystal lies 22 meV per atom above another structure of this formula, one from the Materials Project in space group P6/mmm."]}, "run_times": {"this_property": ["Choice of a supercell: 3 s on 16 vCPUs (AMD EPYC).", "r²SCAN single point, 3 runs (2 atoms, 6,048 k-points): 6 to 9 s each on 4 vCPUs (AMD EPYC), summing to 24 s.", "r²SCAN single point, 2 runs (48 atoms, spin-polarised): 69 s (3×3×3 k-mesh) and 5.0 min (252 k-points) on 16 vCPUs (AMD EPYC).", "r²SCAN relaxation in a fixed cell, 3 runs (48 atoms, 3×3×3 k-mesh): from 36 s (3 steps) to 2.9 min (spin-polarised, 5 steps) on 16 vCPUs (AMD EPYC), summing to 4.3 min.", "Together these used 2.8 vCPU-hours.", "Its runs, timed or not, include those on the perfect crystal, but not any shared ones behind its elements' energies and its competing phases."]}}